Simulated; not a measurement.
{"formula": "NaICl4", "space_group": "C2/c", "property": "spin–orbit splittings at the band edges", "method": {"name": "r²SCAN with spin–orbit coupling", "program": "dft", "known_error": "In our tests on 11 semiconductors with no atom heavier than tellurium, r²SCAN's split-off energies were typically 5% under the measured ones (in Carrier and Wei, arXiv:cond-mat/0403409), while its gaps are usually too narrow, and its spin splittings have had only one test against measurement (Sakano et al., arXiv:1205.3005)."}, "notes": ["The bands, and so the gap, were made self-consistent with spin–orbit coupling, with no atom moved.", "The crystal has an inversion, which with time reversal keeps every level twofold, so no band's spins are split.", "Coordinates of k are in the reciprocal axes of the conventional cell.", "The remaining notes are on the crystal's structure and ground state.", "The gap of a halide in r²SCAN+rVV10 is typically 25 to 35% too narrow, by our tests.", "With spin–orbit coupling a gap in r²SCAN+rVV10 is usually too narrow, so it needn't be nearer the real one than the gap without."], "caution": "The crystal's structure or ground state is in some doubt; see the notes after the results.", "structure": {"cell": {"a": 7.676, "b": 14.011, "c": 7.493, "beta": 118.42}, "sites": [["Na", "4e", 0, 0.0673, 0.25], ["I", "4e", 0, 0.5739, 0.25], ["Cl", "8f", 0.2402, 0.0581, 0.6792], ["Cl", "8f", 0.2519, 0.1963, 0.2116]], "relaxed_in": "r²SCAN+rVV10", "starting_structure": "a calculated one from the Open Quantum Materials Database"}, "values": {"r²SCAN_gap_without_the_coupling_eV": 2.55, "r²SCAN_gap_with_the_coupling_eV": 2.44, "valence_top_at": "near k = (0.08, 1, 0.29)", "conduction_bottom_at": "zone-boundary point k = (0, 1, 0)", "valence_spin_splitting_meV": 0, "valence_spin_splitting_coefficient_α_eV_Å": 0, "conduction_spin_splitting_meV": 0, "conduction_spin_splitting_coefficient_α_eV_Å": 0}, "ground_state": {"method": "r²SCAN+rVV10", "program": "dft", "energy_above_hull_meV_per_atom": 21, "magnetic_order": "none"}, "notes_on_the_results": {"notes": ["Without the coupling, neither edge is a threefold level that lies clear of the other bands, so no split-off energy is given.", "The remaining notes are on the crystal's structure and ground state.", "The crystal's relaxation moved far from the starting structure.", "Another structure of this formula, one built by analogy with a form of KICl₄, in space group P2_1/c, lies 13 meV per atom below the crystal."]}, "run_times": {"this_property": ["r²SCAN single point, 2 runs (12 atoms): 14 s (3×3×3 k-mesh) and 21 s (5×5×5 k-mesh) on 4 vCPUs (AMD EPYC).", "r²SCAN single point with band energies (12 atoms, 3×3×3 k-mesh, bands at 86 k-points): 13 s on 16 vCPUs (Intel Xeon).", "r²SCAN single point with band energies, 2 runs (12 atoms, 3×3×3 k-mesh): 10 s (bands at 15 k-points) and 12 s (bands at 35 k-points) on 4 vCPUs.", "r²SCAN+SOC single point with band energies (12 atoms, 3×3×3 k-mesh, with a search for the band edges over many further k-points): 16 s on 16 vCPUs (Intel Xeon).", "Together these used 12 vCPU-minutes."]}}